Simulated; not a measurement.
{"formula": "K2Hg3Sn2S8", "space_group": "Aea2", "property": "relaxed structure and ground state", "method": {"name": "revPBE", "program": "dft", "in_general": "The crystal is relaxed with density functional theory in a plane-wave PAW code, using revPBE, a GGA functional, with spin. DFT starts from a learned potential's guess (PET-MAD or PET-OMat) where that lies near the starting structure, and from the starting structure too where the guess goes far. A few collinear magnetic orders are tried wherever a moment survives, and the relaxation keeps the starting symmetry unless such an order lowers it. All this is at 0 K, for perfectly ordered crystals, without zero-point energy, spin–orbit coupling, a Hubbard U or long-range dispersion forces."}, "values": {"volume_Å3_per_atom": 32.71, "density_g_per_cm3": 3.97, "formation_energy_eV_per_atom": -0.482, "band_gap_eV": 1.65, "least_direct_gap_eV": 1.86, "magnetic_order": "none"}, "structure": {"cell": {"a": 20.54, "b": 10.242, "c": 9.328}, "sites": [["K", "8b", 0.1213, 0.1977, 0], ["Hg", "4a", 0, 0, 0.3875], ["Hg", "8b", 0.248, 0.4541, 0.1941], ["Sn", "8b", 0.1393, 0.2068, 0.5134], ["S", "8b", 0.0342, 0.2204, 0.3822], ["S", "8b", 0.1332, 0.0093, 0.6628], ["S", "8b", 0.1363, 0.4043, 0.6639], ["S", "8b", 0.2302, 0.2065, 0.3559]], "relaxed_in": "revPBE", "starting_structure": "a measured one from the Crystallography Open Database", "before_relaxation": {"space_group": "Aea2", "cell": {"a": 19.563, "b": 9.853, "c": 8.467}, "sites": [["K", "8b", 0.1163, 0.2066, 0], ["Hg", "4a", 0, 0, 0.3543], ["Hg", "8b", 0.2452, 0.4607, 0.1953], ["Sn", "8b", 0.1332, 0.215, 0.5071], ["S", "8b", 0.0308, 0.2302, 0.3483], ["S", "8b", 0.125, 0.0108, 0.6609], ["S", "8b", 0.1328, 0.4167, 0.665], ["S", "8b", 0.233, 0.2126, 0.3537]]}}, "measured": ["Measured at an unlisted temperature: a = 19.563 Å, b = 9.853 Å and c = 8.467 Å (Liao et al., Journal of the American Chemical Society, 2003; COD 4114010). The relaxed volume is 20.2% larger. In the measured cell, the relaxed fractional coordinates put every atom within 0.25 Å of its measured place. One Sn atom's 4 nearest S in the measured crystal lie at a mean of 2.39 Å, and in the relaxed one the same atoms lie at a mean of 2.45 Å. Either the calculation or the measurement may be at fault, since published coordinates are often much less sure than the cell."], "notes_on_the_results": {"notes": ["Relaxed K₂Hg₃Sn₂S₈: space group Aea2, 30 atoms in the primitive cell, 32.71 Å³ per atom, 3.97 g/cm³", "Neighbours: K has 8 S at 3.33 to 4.00 Å. Hg1 has 2 S at 2.36 Å (178° apart). Hg2 has 4 S (2 at 2.44 to 2.45 and 2 at 2.97 to 3.03 Å, the nearest two 166° apart) [HgS₄, with angles of 90 to 166°]. Sn has 4 S (1 at 2.38, 2 at 2.46 and 1 at 2.49 Å) [SnS₄ tetrahedron, angles 102 to 113°]. S1 and S3 have 1 Hg at 2.36 to 2.45 Å, 1 Sn at 2.46 to 2.49 Å (Hg–S–Sn 101 to 102°) and 2 K (1 at 3.39 to 3.48 and 1 at 3.80 to 4.00 Å). S2 has 1 Hg at 2.44 Å, 1 Sn at 2.46 Å (Hg–S–Sn 102°) and 2 K at 3.54 and 3.70 Å. S4 has 1 Sn at 2.38 Å, 2 Hg at 2.97 and 3.03 Å and 1 K at 3.33 Å. The shortest Hg–Sn distance is 3.75 Å.", "Formation energy: −0.482 eV per atom, from bcc K (space group Im-3m), fcc Hg (space group Fm-3m; revPBE puts this form 1 meV per atom lower than α-Hg), grey Sn (space group Fd-3m) and orthorhombic S₈ (space group Fddd).", "Magnetism: no moments survive from a start with parallel spins.", "Band gap (revPBE): 1.65 eV, indirect, from the zone-boundary point k = (0, 1, 0) to Γ. The least direct gap is 1.86 eV, at Γ. Here k is in the reciprocal axes of the conventional cell."]}, "run_times": {"this_calculation": ["revPBE single point (30 atoms, 16 k-points, spin-polarised): 94 s on 4 vCPUs (AMD EPYC).", "revPBE relaxation, 3 runs (30 atoms): from 23 s (16 k-points, 5 steps) to 71 s (48 k-points, 2 steps) on 16 vCPUs (AMD EPYC), summing to 2.4 min.", "revPBE single point with band energies, 3 runs (30 atoms, 16 k-points): from 13 s (bands at 11 k-points) to 32 s (bands at 40 k-points) on 16 vCPUs (AMD EPYC), summing to 62 s.", "Together these used 61 vCPU-minutes."]}}